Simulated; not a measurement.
{"title": "First ligand exchange, on hydroxylated α-Al₂O₃(0001), with 15.3 bridging OH per nm²: TaF₅ monomer binds at O–H and loses F as HF", "sort": "first ligand exchange", "process": "Steps of this sort occur in a precursor's half-cycle of atomic layer deposition. These molecules and this surface are one of many combinations that were calculated for comparison, and need not be a working process.", "equation": "O–H* + TaF₅ → O–TaF₄* + HF", "notation": "A star marks what is bound to the surface. TaF₅ arrives as a monomer. Such compounds can form dimers or chains, and the energies leave out what it takes to part those.", "surface": "hydroxylated α-Al₂O₃(0001), with 15.3 bridging OH per nm²", "molecules": ["TaF₅, tantalum pentafluoride", "HF, hydrogen fluoride"], "series": [{"series": "on several surfaces: TaF₅ monomer binds at X–H and loses F as HF", "what_changes": "the surface", "here": "hydroxylated α-Al₂O₃(0001), with 15.3 bridging OH per nm²"}, {"series": "on hydroxylated α-Al₂O₃(0001), with 15.3 bridging OH per nm²: MF₅ binds at O–H and loses F as HF", "what_changes": "the central atom M", "here": "Ta (monomer)"}, {"series": "on hydroxylated α-Al₂O₃(0001), with 15.3 bridging OH per nm²: TaL₅ binds at O–H and loses L as HL", "what_changes": "the ligand L", "here": "F (monomer)"}], "method": {"slab": "The slab was cut from the bulk crystal, with 4 Al–O₃–Al layers, of which the lowest is held. Each outer Al was replaced by three H. Its back is bare and relaxed. The cell has r²SCAN+rVV10's own lattice constants. For this record DFT relaxed all but the 35 held atoms of the slab's 154 (Al₄₉H₂₁O₈₄), in a periodic cell of 12.58 by 12.58 Å at 120° (1.37 nm²) that is 22.5 Å high. Any DFT that went into making the slab beforehand, as for its lattice constants, was done in our DFT code, another plane-wave PAW code.", "dft": "Plane-wave PAW DFT in VASP 6.6.1, with a cutoff of 500 eV, the Γ point alone, Gaussian smearing of 0.01 eV and a dipole correction. Each gas is one molecule in a box, at the same cutoff. The PAW datasets are VASP's Al, F_GW_new, H_GW, O_GW_new and Ta_sv_GW, whose projectors are applied in real space on slabs. Structures were converged on r²SCAN+rVV10's own forces, to 0.03 eV/Å unless a doubt says otherwise, by our optimiser, in which a learned potential only chooses the next point. Each energy is then a single point from a fresh start, with its total moment held at a whole number. Where a closed shell on a slab had orbitals that polarise easily, or a narrow gap, a start with opposed moments was tried too, and a triplet if that won, if the gap was narrow or, in r²SCAN+rVV10, if one atom had filled and empty levels close together. A molecule with a small gap was tried at other total moments. Other methods began from r²SCAN+rVV10's moments, and on a slab kept an open shell's total. The lowest state is given, and that search can miss a lower one. The values in HSE06-D3(BJ), rev-vdW-DF2 and RPBE are such single points on r²SCAN+rVV10's structures, and not those methods' own minima or saddles. RPBE has no dispersion term, so can put a state that dispersion binds, as it does a large adsorbed molecule, far too high. Short launches in RPBE start each run, seed its spins, and print the charges of r²SCAN+rVV10's orbitals, which they then hold still. Their energies and forces, of which VASP can warn, aren't used.", "search": "Paths were searched with the potential PET-MAD (PET-MAD-S 1.6, learned from r²SCAN without spin), with D3(BJ) added. From 28 choices of reacting atoms it relaxed 210 poses with the bonds half made, tried to climb from 32 of them to saddles, and drove the bonds from 20 other starts, and found 20 paths, repeats included. The choices were of these sorts: at an OH bonded to two Al, with that group's own hydrogen; at an OH bonded to two Al, with the proton of a neighbour, an OH bonded to two Al; at an OH bonded to two Al, with that group's own hydrogen, from a start that also touches an OH bonded to two Al. A second learned potential made 160 further searches for saddles and relaxed 200 poses of the adsorbed gas. 5 of the lowest paths were then tried in DFT. The record gives one that runs downhill from the gas if there is one, and otherwise the lowest, preferring those without side reactions. Each saddle has a negative curvature in DFT, and was followed down on both sides. A lower path, or another reaction altogether, may exist. Any barrier between the gas and the path's start wasn't searched for in DFT.", "zero_point_terms": "They are harmonic, from the vibrations of 13 atoms at and around the reacting bonds, with all the others held. Each is for r²SCAN+rVV10's own states, and needn't suit a method whose value is between others. DFT's are from central differences of 0.03 Å, which soften the turning of an X–H, so that a free H₂'s or HF's reads up to about 200i cm⁻¹. "}, "known_errors": ["This sort of step missed our check against measurements. Against 4 measured apparent activation energies, of silanes with silica's OH and of water with Al–CH₃, with zero-point terms added, r²SCAN+rVV10 was off by 0.27 eV on average (31% of their mean size), and too low in 2. On the same structures the error was 0.26 eV (30%) in HSE06-D3(BJ), 0.28 eV (33%) in rev-vdW-DF2, 0.48 eV (56%) in RPBE. Of 5 differences over 0.3 eV between those cases, r²SCAN+rVV10 had the right sign in 3, and was off by 0.45 eV (55%) on average. One reference was measured in supercritical CO₂, and one is our slope through two measured rates. No barrier of a metal precursor, or on a nitride, was checked. As a rough test of energies, one molecule's ligand exchanges in r²SCAN+rVV10 released this share of a whole cycle's measured heat, which includes the film's condensation: 72% for Al₂O₃. These checks, and any counts of repeated searches, are from calculations in our DFT code, another code. On our DFT code's structures for 81 cases, VASP's barriers and energies differed from that code's by a mean 0.016 eV in r²SCAN+rVV10 (1.4% of their mean size), by 0.009 eV or less in HSE06-D3(BJ) and RPBE (under 1%), and by 0.031 eV in rev-vdW-DF2 (3%). In the 38 quickest of 64 cases that were repeated whole, r²SCAN+rVV10's values differed by a median 0.013 eV (1%). But three of those searches ended with another path or site, and had values up to fourfold, or 1.5 eV, apart.", "In 97 random steps of this kind, searched with one potential, a second search with twice the tries found a path more than 0.1 eV lower, or one with no barrier, in 16, where barriers averaged 0.9 eV. Three slower ones hadn't ended, and neither search can find a mechanism that wasn't among its routes.", "In our DFT code, a finer k-mesh moved barriers and reaction energies by under 0.01 eV on average (under 1%), and by 0.17 eV at most.", "Energies are electronic ones, extrapolated to no smearing, with no zero-point, thermal or entropy terms and no spin–orbit coupling. They hold for this slab and coverage, and the slab's size wasn't varied for this case."], "reacting_bonds": {"site_and_mechanism": "at an OH bonded to two Al, with that group's own hydrogen, from a start that also touches an OH bonded to two Al", "bonds_to_form": ["H141–F157", "Ta155–O121"], "bonds_to_break": ["O121–H141"], "pairs_that_the_search_drew_together": ["Ta155–O114"], "bonds_free_to_break_or_stay": ["Ta155–F157"]}, "outcome": "One saddle was found on the path. The path's largest rise is from the path's end to the products apart.", "values": [{"quantity": "barrier", "definition": "The energy of the saddle less that of the adsorbed complex. The path itself starts 0.06 eV above the latter, and no barrier between those two was calculated.", "eV": {"r²SCAN+rVV10": 0.64, "HSE06-D3(BJ)": 0.73, "rev-vdW-DF2": 0.72, "RPBE": 1.19}, "agreement": "The slab's 3 methods with dispersion span 0.09 eV, or 14% of r²SCAN+rVV10's value.", "zero_point_term_to_add_eV": {"r²SCAN+rVV10": -0.05}}, {"quantity": "saddle's energy from the gas", "definition": "The energy of the saddle less that of the reactants apart. It's negative where the saddle lies below the gas's level.", "eV": {"r²SCAN+rVV10": -1.39, "HSE06-D3(BJ)": -1.29, "rev-vdW-DF2": -1.05, "RPBE": 0.51}, "agreement": "The slab's 3 methods with dispersion agree on the sign, and span 0.34 eV, or 24% of r²SCAN+rVV10's value. RPBE, without dispersion, has the opposite sign to r²SCAN+rVV10.", "zero_point_term_to_add_eV": {"r²SCAN+rVV10": -0.02}}, {"quantity": "reverse barrier", "definition": "The energy of the saddle less that of the path's end.", "eV": {"r²SCAN+rVV10": 0.93, "HSE06-D3(BJ)": 1.09, "rev-vdW-DF2": 1.01, "RPBE": 1.17}, "agreement": "The slab's 3 methods with dispersion span 0.16 eV, or 17% of r²SCAN+rVV10's value.", "zero_point_term_to_add_eV": {"r²SCAN+rVV10": -0.05}}, {"quantity": "largest rise", "definition": "Each method's own largest rise from one state to a later one, between the reactants and the products, among the states that it calculated. In r²SCAN+rVV10 it's from the path's end to the products apart.", "eV": {"r²SCAN+rVV10": 0.76, "HSE06-D3(BJ)": 0.73, "rev-vdW-DF2": 0.72, "RPBE": 1.19}, "agreement": "The slab's 3 methods with dispersion span 0.04 eV, or 5% of r²SCAN+rVV10's value.", "zero_point_term_to_add_eV": {"r²SCAN+rVV10": -0.08}}, {"quantity": "adsorption energy", "definition": "The energy of the adsorbed complex less that of the reactants apart. It's negative where the gas binds. The value includes a change of the surface's own, in which Al101–O129 parted. Places near the reacting sites were searched, and DFT also began from the lowest pose of a separate search over the whole face.", "eV": {"r²SCAN+rVV10": -2.03, "HSE06-D3(BJ)": -2.03, "rev-vdW-DF2": -1.76, "RPBE": -0.68}, "agreement": "The slab's 3 methods with dispersion agree on the sign, and span 0.27 eV, or 13% of r²SCAN+rVV10's value. RPBE, without dispersion, has the same sign as r²SCAN+rVV10.", "zero_point_term_to_add_eV": {"r²SCAN+rVV10": 0.03}}, {"quantity": "reaction energy", "definition": "The energy of the products apart less that of the reactants apart. It's negative where the step releases energy. The surface after was relaxed from this path's end, and may not be in its lowest form.", "eV": {"r²SCAN+rVV10": -1.56, "HSE06-D3(BJ)": -1.7, "rev-vdW-DF2": -1.35, "RPBE": -0.33}, "agreement": "The slab's 3 methods with dispersion agree on the sign, and span 0.35 eV, or 22% of r²SCAN+rVV10's value. RPBE, without dispersion, has the same sign as r²SCAN+rVV10.", "zero_point_term_to_add_eV": {"r²SCAN+rVV10": -0.06}}, {"quantity": "reaction energy before anything leaves", "definition": "The energy of the path's end less that of the reactants apart.", "eV": {"r²SCAN+rVV10": -2.32, "HSE06-D3(BJ)": -2.38, "rev-vdW-DF2": -2.05, "RPBE": -0.67}, "agreement": "The slab's 3 methods with dispersion agree on the sign, and span 0.33 eV, or 14% of r²SCAN+rVV10's value. RPBE, without dispersion, has the same sign as r²SCAN+rVV10.", "zero_point_term_to_add_eV": {"r²SCAN+rVV10": 0.02}}, {"quantity": "desorption energy of what leaves", "definition": "The energy of the products apart less that of the path's end. It includes the surface's relaxation afterwards, and no barrier to it was searched for.", "eV": {"r²SCAN+rVV10": 0.76, "HSE06-D3(BJ)": 0.68, "rev-vdW-DF2": 0.7, "RPBE": 0.34}, "agreement": "The slab's 3 methods with dispersion agree on the sign, and span 0.08 eV, or 11% of r²SCAN+rVV10's value. RPBE, without dispersion, has the same sign as r²SCAN+rVV10.", "zero_point_term_to_add_eV": {"r²SCAN+rVV10": -0.08}}], "rate_constants": {"about": "log₁₀ of rates in s⁻¹ over one saddle at one site, by harmonic transition-state theory. Each takes its method's energies, and r²SCAN+rVV10's quantum vibrations of the atoms that the zero-point terms cover, with those under 50 cm⁻¹ raised to that. The spread is that of the methods with dispersion. It isn't the whole error, since tunnelling, other paths, anharmonic motion and the other atoms' entropy are left out. None is given where a barrier is too low for the theory, or from a molecule that the method binds by under 3kT. They haven't been checked against measurements, and aren't rates of growth or etching.", "tables": [{"of": "From the adsorbed complex over the saddle. The molecule can desorb instead, so this doesn't rank gases by how readily they react. Another stretch of the step rises by more than this barrier, so the whole step can be slower.", "rates": [{"celsius": 100, "log10_per_second": {"r²SCAN+rVV10": 3.5, "HSE06-D3(BJ)": 2.3, "rev-vdW-DF2": 2.5, "RPBE": -3.9}, "spread_in_decades": 1.2}, {"celsius": 200, "log10_per_second": {"r²SCAN+rVV10": 5.1, "HSE06-D3(BJ)": 4.1, "rev-vdW-DF2": 4.3, "RPBE": -0.7}, "spread_in_decades": 1.0}, {"celsius": 300, "log10_per_second": {"r²SCAN+rVV10": 6.2, "HSE06-D3(BJ)": 5.3, "rev-vdW-DF2": 5.5, "RPBE": 1.3}, "spread_in_decades": 0.9}, {"celsius": 400, "log10_per_second": {"r²SCAN+rVV10": 6.9, "HSE06-D3(BJ)": 6.2, "rev-vdW-DF2": 6.3, "RPBE": 2.8}, "spread_in_decades": 0.7}]}, {"of": "Backwards from the path's end over the saddle. The molecule can desorb instead, so this doesn't rank gases by how readily they react.", "rates": [{"celsius": 100, "log10_per_second": {"r²SCAN+rVV10": 0.0, "HSE06-D3(BJ)": -2.2, "rev-vdW-DF2": -1.0, "RPBE": -3.3}, "spread_in_decades": 2.2}, {"celsius": 200, "log10_per_second": {"r²SCAN+rVV10": 2.5, "HSE06-D3(BJ)": 0.8, "rev-vdW-DF2": 1.7, "RPBE": -0.1}, "spread_in_decades": 1.7}, {"celsius": 300, "log10_per_second": {"r²SCAN+rVV10": 4.1, "HSE06-D3(BJ)": 2.7, "rev-vdW-DF2": 3.5, "RPBE": 2.0}, "spread_in_decades": 1.4}, {"celsius": 400, "log10_per_second": {"r²SCAN+rVV10": 5.3, "HSE06-D3(BJ)": 4.1, "rev-vdW-DF2": 4.7, "RPBE": 3.5}, "spread_in_decades": 1.2}]}]}, "notes": ["A separate search over sites and conformers found no product of this equation alone that lies more than 0.05 eV below this path's.", "HSE06-D3(BJ)'s exact exchange is on VASP's coarser grid (PRECFOCK = Fast). "], "states": {"about": "All of these are r²SCAN+rVV10's, unless a key names another method. An atom's number is its place in the cell, and a bonded neighbour is any atom within about 1.3 times the sum of the covalent radii, which at a saddle can be a mere contact. Energies count from the surface before the step, with any arriving gas far away. An imaginary wavenumber is from DFT's curvature along a direction that the optimiser's model gave, so its size is roughly a lower limit. Stiff vibrations are the harmonic ones above 1300 cm⁻¹, of the atoms around the reacting bonds alone. A slab's gap and edges are those of the whole thin slab at its k-points, surface states and underside included, so they aren't the material's own. Where a molecule has no bound empty level, its LUMO is a state of its box. The dipole is the whole cell's, and is positive where its positive end is on top. Bader's charges are from VASP's smooth valence density, in basins that critic2 found, and in tests lay up to 0.23 e from those of our DFT code (about 6% of Si's, and 10% of H's). ", "in_order": [{"state": "the surface before the step", "is": "a minimum", "lengths_Å": {"O121–H141": 0.96}, "stiff_vibrations_per_cm": [3806, 3869], "bonded_neighbours_Å": {"O114": "H135 0.96, Al110 1.83, Al100 1.94", "O121": "H141 0.96, Al107 1.82, Al100 1.93", "H141": "O121 0.96"}, "bader_charges_e": {"O114": -1.46, "O121": -1.47, "H141": 0.64}, "gap_eV": {"r²SCAN+rVV10": 4.98, "HSE06-D3(BJ)": 5.65}, "band_edges_from_the_vacuum_eV": {"r²SCAN+rVV10": {"highest_filled": -5.57, "lowest_empty": -0.59}, "HSE06-D3(BJ)": {"highest_filled": -6.33, "lowest_empty": -0.68}}, "dipole_e_Å": 0.84}, {"state": "the arriving gas", "is": "a molecule of TaF₅", "lengths_Å": {"Ta155–F157": 1.88}, "bonded_neighbours_Å": {"Ta155": "F156 1.84, F158 1.84, F160 1.84, F157 1.88, F159 1.88", "F157": "Ta155 1.88"}, "bader_charges_e": {"Ta155": 3.14, "F157": -0.65}, "homo_lumo_gap_eV": {"r²SCAN+rVV10": 7.41, "HSE06-D3(BJ)": 8.9}}, {"state": "the adsorbed complex", "is": "a minimum off the path, the lowest that was found with the gas whole, which may lie at another site", "energy_eV": -2.03, "lengths_Å": {"Ta155–F157": 1.9, "Ta155–O129": 2.1, "Ta155–H152": 2.55}, "stiff_vibrations_per_cm": [3790, 3863], "bonded_neighbours_Å": {"O129": "H152 1.00, Al110 1.96, Ta155 2.10", "H152": "O129 1.00", "Ta155": "F158 1.86, F157 1.90, F159 1.90, F156 1.90, F160 1.92, O129 2.10", "F157": "Ta155 1.90"}, "bader_charges_e": {"O129": -1.44, "H152": 0.69, "Ta155": 3.19, "F157": -0.68, "sum over the atoms from the gas": -0.19}, "gap_eV": {"r²SCAN+rVV10": 3.62, "HSE06-D3(BJ)": 4.78}, "dipole_e_Å": -0.01, "other_bonds_since_the_reactants": "O129–Ta155 formed, and Al101–O129 parted"}, {"state": "the path's start", "is": "a minimum", "energy_eV": -1.97, "lengths_Å": {"H141–F157": 2.25, "Ta155–O121": 2.26, "O121–H141": 0.98, "Ta155–O114": 2.65, "Ta155–F157": 1.99}, "other_bonds_since_the_reactants": "O128–Ta155 formed"}, {"state": "the saddle", "is": "a saddle", "energy_eV": -1.39, "lengths_Å": {"H141–F157": 1.08, "Ta155–O121": 2.11, "O121–H141": 1.28, "Ta155–O114": 2.3, "Ta155–F157": 2.32}, "angles_deg": {"O121–H141–F157": 147, "Ta155–F157–H141": 72, "H141–O121–Ta155": 78, "F157–Ta155–O121": 61}, "stiff_vibrations_per_cm": [1848, 3482], "bonded_neighbours_Å": {"O114": "H135 0.98, Al110 1.86, Al100 2.00, Ta155 2.30", "O121": "Al107 1.88, Al100 2.00, Ta155 2.11", "H141": "F157 1.08, Ta155 2.23", "Ta155": "F158 1.88, F159 1.89, F156 1.92, F160 1.94, F157 2.32, O121 2.11, O128 2.29, O114 2.30, H141 2.23", "F157": "H141 1.08, Ta155 2.32"}, "bader_charges_e": {"O114": -1.47, "O121": -1.46, "H141": 0.7, "Ta155": 3.15, "F157": -0.76}, "gap_eV": {"r²SCAN+rVV10": 4.58, "HSE06-D3(BJ)": 5.77}, "dipole_e_Å": -0.37, "other_bonds_since_the_reactants": "O128–Ta155 formed"}, {"state": "the path's end", "is": "a minimum", "energy_eV": -2.32, "lengths_Å": {"H141–F157": 0.99, "Ta155–O121": 1.92, "O121–H141": 3.59, "Ta155–O114": 2.31, "Ta155–F157": 4.7}, "stiff_vibrations_per_cm": [2720, 3479], "bonded_neighbours_Å": {"O114": "H135 0.98, Al110 1.85, Al100 1.99, Ta155 2.31", "O121": "Al107 1.83, Al100 1.94, Ta155 1.92", "H141": "F157 0.99", "Ta155": "F158 1.90, F159 1.92, F156 1.92, F160 1.94, O121 1.92, O128 2.24, O114 2.31", "F157": "H141 0.99"}, "bader_charges_e": {"O114": -1.48, "O121": -1.41, "H141": 0.74, "Ta155": 3.12, "F157": -0.8}, "gap_eV": {"r²SCAN+rVV10": 5.13, "HSE06-D3(BJ)": 6.26}, "dipole_e_Å": -0.43, "other_bonds_since_the_reactants": "O128–Ta155 formed"}, {"state": "the surface after the step", "is": "a minimum", "lengths_Å": {"Ta155–O121": 1.92, "Ta155–O114": 2.3}, "stiff_vibrations_per_cm": [3470], "bonded_neighbours_Å": {"O114": "H135 0.98, Al110 1.85, Al100 2.00, Ta155 2.30", "O121": "Al107 1.84, Al100 1.94, Ta155 1.92", "Ta155": "F158 1.91, F159 1.92, F156 1.92, F160 1.93, O121 1.92, O128 2.23, O114 2.30"}, "bader_charges_e": {"O114": -1.48, "O121": -1.41, "Ta155": 3.12}, "gap_eV": {"r²SCAN+rVV10": 5.07, "HSE06-D3(BJ)": 6.23}, "band_edges_from_the_vacuum_eV": {"r²SCAN+rVV10": {"highest_filled": -6.89, "lowest_empty": -1.82}, "HSE06-D3(BJ)": {"highest_filled": -7.68, "lowest_empty": -1.45}}, "dipole_e_Å": -0.16, "other_bonds_since_the_reactants": "O128–Ta155 formed"}, {"state": "the leaving gas", "is": "a molecule of HF", "lengths_Å": {"H141–F157": 0.92}, "stiff_vibrations_per_cm": [4047], "bonded_neighbours_Å": {"H141": "F157 0.92", "F157": "H141 0.92"}, "bader_charges_e": {"H141": 0.77, "F157": -0.77}, "homo_lumo_gap_eV": {"r²SCAN+rVV10": 9.72, "HSE06-D3(BJ)": 10.73}}]}, "structures": {"about": "Positions in Å of the reacting groups and the atoms that hold them, with the vacuum along +z. The slab is periodic in its plane, so two bonded atoms may be printed a cell apart. The minima and saddles are r²SCAN+rVV10's.", "the path's start": "Al100 1.79 5.22 11.24; Al107 -0.91 4.66 11.68; Al110 2.67 7.79 11.73; O114 1.55 6.59 12.57; O121 0.73 4.24 12.55; O128 3.12 4.68 12.59; H135 0.64 6.95 12.63; H141 0.93 3.28 12.46; Ta155 1.79 4.75 14.47; F156 3.18 3.42 14.76; F157 0.69 3.11 14.69; F158 1.71 4.74 16.33; F159 3.05 6.14 14.78; F160 0.17 5.77 14.70", "the saddle": "Al100 1.78 5.20 11.26; Al107 -0.89 4.67 11.72; Al110 2.71 7.81 11.70; O114 1.58 6.65 12.62; O121 0.67 4.36 12.70; O128 3.12 4.74 12.60; H135 0.70 7.07 12.65; H141 0.20 3.67 13.67; Ta155 1.71 5.15 14.36; F156 2.63 3.51 14.71; F157 0.05 3.58 14.73; F158 1.57 5.12 16.23; F159 3.16 6.32 14.71; F160 0.16 6.29 14.66", "the path's end": "Al100 1.77 5.20 11.22; Al107 -0.89 4.65 11.72; Al110 2.70 7.81 11.71; O114 1.56 6.64 12.58; O121 0.70 4.33 12.59; O128 3.11 4.72 12.59; H135 0.67 7.06 12.61; H141 -0.94 1.46 13.99; Ta155 1.55 4.98 14.18; F156 2.69 3.59 14.85; F157 -1.53 1.48 14.79; F158 0.31 3.95 15.17; F159 2.89 6.15 14.89; F160 0.30 6.33 14.77"}, "run_times": ["search for the step's paths with the learned potential PET-MAD and D3(BJ) (160 atoms): 5,654 s on 16 vCPUs (AMD EPYC).", "first guesses at the step's saddles with the learned potential PET-MAD and D3(BJ) (160 atoms): 680 s on 16 vCPUs (AMD EPYC).", "searches for saddles and their ends with a learned potential, and not DFT, 3 runs (160 atoms): 36 to 425 s each on one shared H100.", "turning groups about their bonds, with no energies: 4 s on 4 vCPUs (AMD EPYC).", "relaxations with a learned potential, and not DFT, 2 runs (158 to 160 atoms): 33 to 37 s each on one shared H100.", "checks of the proposed structures with the learned potential PET-MAD and D3(BJ), 2 runs (160 atoms): 55 to 1,917 s each on 8 vCPUs (AMD EPYC).", "r²SCAN+rVV10 relaxation in VASP, with the learned potential PET-MAD choosing the steps (154 atoms): 700 s on 16 vCPUs (AMD EPYC).", "r²SCAN+rVV10 single point in VASP, after a rough start in RPBE, 14 runs (154 to 160 atoms): 263 to 675 s each on 32 vCPUs (AMD EPYC, Intel Xeon).", "r²SCAN+rVV10 relaxation of a molecule in VASP, with the learned potential PET-MAD choosing the steps, 2 runs (2 to 6 atoms): 52 to 268 s each on 8 vCPUs (AMD EPYC).", "r²SCAN+rVV10 single point of a molecule in VASP, after a rough start in RPBE, 2 runs (2 to 6 atoms): 144 to 239 s each on 8 vCPUs (AMD EPYC, Intel Xeon).", "r²SCAN+rVV10 search for saddles and their ends in VASP, with the learned potential PET-MAD choosing the steps (160 atoms): 6,803 s on 32 vCPUs (AMD EPYC).", "r²SCAN+rVV10 relaxation in VASP, with the learned potential PET-MAD choosing the steps, 10 runs (158 to 160 atoms): 356 to 2,966 s each on 32 vCPUs (AMD EPYC, Intel Xeon).", "search for the lowest product with the learned potential PET-MAD and D3(BJ) (160 atoms): 710 s on 16 vCPUs (AMD EPYC).", "relaxations with the learned potential PET-MAD and D3(BJ) (158 atoms): 383 s on 16 vCPUs (AMD EPYC).", "rev-vdW-DF2 single point of a molecule in VASP, after a rough start in RPBE, 2 runs (2 to 6 atoms): 32 to 202 s each on 8 vCPUs (AMD EPYC).", "RPBE single point of a molecule in VASP, after a rough start in RPBE, 2 runs (2 to 6 atoms): 18 to 40 s each on 8 vCPUs (AMD EPYC).", "HSE06-D3(BJ) single point of a molecule in VASP, after a rough start in RPBE, 2 runs (2 to 6 atoms): 29 to 115 s each on 8 vCPUs (AMD EPYC).", "rev-vdW-DF2 single point in VASP, after a rough start in RPBE, 5 runs (154 to 160 atoms): 296 to 463 s each on 16 vCPUs (AMD EPYC).", "RPBE single point in VASP, after a rough start in RPBE, 5 runs (154 to 160 atoms): 233 to 321 s each on 16 vCPUs (AMD EPYC, Intel Xeon).", "HSE06-D3(BJ) single point in VASP, after a rough start in RPBE, 5 runs (154 to 160 atoms): 475 to 2,494 s each on 32 vCPUs (AMD EPYC, Intel Xeon).", "r²SCAN+rVV10 force constants by finite differences in VASP, 5 runs (154 to 160 atoms): 3,077 to 10,680 s each on 32 vCPUs (AMD EPYC, Intel Xeon).", "r²SCAN+rVV10 force constants by finite differences in VASP, 2 runs (2 to 6 atoms): 344 to 1,301 s each on 8 vCPUs (AMD EPYC)."]}